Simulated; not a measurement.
{"formula": "Pd14AgAl", "space_group": "Amm2", "property": "relaxed structure and formation energy", "method": {"name": "r²SCAN", "program": "dft", "known_error": "On alloys and other crystals with few anions or none in our tests, it missed measured formation enthalpies by 0.05 eV per atom and volumes by 1.5% on average. Its competing phases and elements may have used any of our builds. Put on one zero, their energies agreed within 0.13 meV per atom in nine of ten, but about one magnetic run in fifty ended in another state."}, "notes": ["A learned potential took the relaxation's first steps, and DFT finished it. No distortion of lower symmetry was looked for, except any that an order of spins or orbitals brings, so the crystal may be unstable against one.", "The hull is built from a list of measured and predicted phases of these elements, in the same method. Most of those were relaxed by a learned potential and then loosely by DFT, which in a few left the potential's cell as it was.", "In our tests the cohesive energies of 22 transition metals missed by 0.4 eV per atom on average, and a compound carries its elements' errors in proportion.", "The states at the Fermi level are averaged over about 0.1 eV.", "A label such as Pd1 counts that element's sites, in the structure's order.", "The formation energy is relative to fcc Pd (ferromagnetic in r²SCAN, unlike the real metal; the moments lower that metal by about 10 meV per Pd atom), fcc Ag and fcc Al.", "Our list of phases has no other structure of this formula, so none was compared."], "caution": "Some of these results are doubtful; see the notes after them.", "structure": {"cell": {"a": 9.049, "b": 5.555, "c": 9.538}, "sites": [["Pd", "2a", 0, 0, 0], ["Pd", "2a", 0, 0, 0.4997], ["Pd", "4c", 0.2473, 0, 0.6669], ["Pd", "4c", 0.2556, 0, 0.1689], ["Pd", "4d", 0, 0.2489, 0.2502], ["Pd", "4e", 0.5, 0.2478, 0.5849], ["Pd", "8f", 0.2542, 0.2461, 0.4165], ["Ag", "2b", 0.5, 0, 0.8336], ["Al", "2b", 0.5, 0, 0.336]], "relaxed_in": "r²SCAN", "before_relaxation": {"source": "a calculated one from the Alexandria database", "space_group": "Amm2", "cell": {"a": 9.154, "b": 5.598, "c": 9.637}, "sites": [["Pd", "2a", 0, 0, 0], ["Pd", "2a", 0, 0, 0.4995], ["Pd", "4c", 0.2475, 0, 0.6665], ["Pd", "4c", 0.2558, 0, 0.1689], ["Pd", "4d", 0, 0.2491, 0.2499], ["Pd", "4e", 0.5, 0.2481, 0.5841], ["Pd", "8f", 0.2539, 0.2462, 0.4164], ["Ag", "2b", 0.5, 0, 0.8331], ["Al", "2b", 0.5, 0, 0.3357]]}}, "values": {"formation_energy_eV_per_atom": -0.141, "energy_above_hull_meV_per_atom": 42, "cohesive_energy_eV_per_atom": 4.13, "band_gap_eV": 0.0, "states_at_fermi_level_per_eV_per_atom": 1.1, "unenhanced_sommerfeld_coefficient_mJ_per_K2_per_mol_of_atoms": 2.59, "density_g_per_cm3": 11.25, "volume_Å3_per_atom": 14.98, "magnetic_order": "ferromagnetic", "kind_of_order_is_decided_in_this_method": false, "net_moment_μB_per_formula_unit": 3.35, "dimensions_of_bonding": 3, "is_polar": true, "nearest_neighbours_Å": {"Pd–Al": 2.72, "Pd–Pd": 2.73, "Pd–Ag": 2.74}, "neighbours": {"Pd1, Pd2 and Pd5": "12 Pd at 2.75 to 2.82 Å [anticuboctahedron]", "Pd3": "11 Pd (5 at 2.75, 2 at 2.77 and 4 at 2.78 Å) and 1 Ag at 2.79 Å [cuboctahedron]", "Pd4": "1 Al at 2.73 Å and 11 Pd at 2.73 to 2.82 Å [cuboctahedron]", "Pd6": "8 Pd at 2.74 to 2.80 Å, 2 Ag at 2.74 and 2.78 Å and 2 Al at 2.74 and 2.78 Å [anticuboctahedron]", "Pd7": "1 Al at 2.72 Å, 10 Pd at 2.73 to 2.82 Å and 1 Ag at 2.75 Å [cuboctahedron]", "Ag": "10 Pd at 2.74 to 2.79 Å and 2 Al at 2.78 Å [anticuboctahedron]", "Al": "10 Pd at 2.72 to 2.78 Å and 2 Ag at 2.78 Å [anticuboctahedron]"}, "lowest_mixture_of_other_formulas": [{"formula": "Pd", "share_of_atoms": 0.5}, {"formula": "Pd5Al", "space_group": "Pnma", "share_of_atoms": 0.375, "formation_energy_eV_per_atom": -0.463, "structure_is_from": "the Materials Project"}, {"formula": "PdAg", "space_group": "R-3m", "share_of_atoms": 0.125, "formation_energy_eV_per_atom": -0.076, "structure_is_from": "the Materials Project"}], "energy_above_that_mixture_meV_per_atom": 42}, "notes_on_the_results": {"notes": ["The magnetic order is undecided, since the lowest states are too close to rank with confidence. DFT often gives a metal weak moments that the real one lacks, so this one's may not be real."]}, "run_times": {"relaxation_and_ground_state": ["The learned potential PET-MAD, first guess at the structure, which DFT may not use (16 atoms): 14 s on 4 vCPUs (AMD EPYC).", "r²SCAN single point, 2 runs (16 atoms): 44 s (48 k-points, spin-polarised) and 57 s (144 k-points, light settings) on 4 vCPUs (Intel Xeon).", "r²SCAN single point, 15 runs: from 12 s (16 atoms, 144 k-points, spin-polarised, light settings) to 6.5 min (32 atoms, 480 k-points, spin-polarised) on 16 vCPUs, summing to 18 min.", "r²SCAN relaxation (16 atoms, 180 k-points, spin-polarised, 4 steps): 44 s on 16 vCPUs (Intel Xeon).", "r²SCAN single point with band energies (16 atoms, 960 k-points, bands at 188 k-points, spin-polarised): 3.5 min on 16 vCPUs (Intel Xeon).", "Together these used 6.0 vCPU-hours."]}}